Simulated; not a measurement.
{"formula": "CaHPO4·2H2O", "space_group": "Cc", "property": "second-order optical susceptibility", "method": {"name": "r²SCAN perturbation theory to third order, for the electrons at low frequency with the ions held, on the structure from r²SCAN+rVV10", "program": "The DFT code, with our own scripts for the figures over directions", "known_error": "In our tests on 17 crystals with gaps over 1.5 eV in r²SCAN, a main entry was typically 15% from the one measured with infrared light and at worst 3 times it, in NaNO₂, and small entries were far rougher."}, "notes": ["The response has local fields but no excitons, and keeps r²SCAN's own gap, which is about 6.2 eV on its k-mesh, though a mesh can miss the band edges.", "d is half of χ⁽²⁾, in Voigt's notation with x along a, y along b and z normal to both. Symmetry, and Kleinman's at low frequency, gives the entries that aren't listed, and all change sign in the inverted crystal.", "A powder's d is Kurtz and Perry's root mean square over orientations, which ignores phase matching. The largest d is a size, without its sign.", "Miller's ratio is the powder's d over the cube of the mean linear susceptibility.", "The groups that contain hydrogen are held in one orientation here. In a real crystal such groups often turn or are disordered, which can average their share of the effect away.", "The remaining notes are on the crystal's structure and ground state.", "The gap in r²SCAN+rVV10 is typically 20 to 30% too narrow, by our tests."], "values": {"powder_d_pm_per_V": 0.41, "largest_d_with_pump_and_harmonic_polarised_alike_pm_per_V": 0.65, "light_polarised_for_that_d": "at θ = 2° from z and φ = 180° from x", "d_pm_per_V": {"d33": 0.65, "d31": -0.43, "d32": 0.27, "d12": -0.12, "d13": -0.06, "d11": 0.02}, "refractive_indices_for_light_polarised": {"at θ = 27° from z and φ = 180° from x": 1.568, "at θ = 63° from z and φ = 0° from x": 1.572, "along b": 1.579}, "miller_ratio_pm_per_V": 0.128}, "measured": ["Measured: refractive index 1.546 (brushite, at 589 nm, single listed index)."], "structure": {"cell": {"a": 6.279, "b": 15.057, "c": 5.773, "beta": 119.43}, "sites": [["Ca", "4a", 0, 0.171, 0], ["H", "4a", 0.0973, 0.4341, 0.0972], ["H", "4a", 0.2435, 0.0867, 0.5341], ["H", "4a", 0.2494, 0.0079, 0.3588], ["H", "4a", 0.2663, 0.4874, 0.753], ["H", "4a", 0.2919, 0.3296, 0.8895], ["P", "4a", 0.4823, 0.1771, 0.9857], ["O", "4a", 0.0731, 0.2822, 0.3099], ["O", "4a", 0.2199, 0.3683, 0.7276], ["O", "4a", 0.2475, 0.0732, 0.3688], ["O", "4a", 0.2622, 0.4482, 0.2377], ["O", "4a", 0.2879, 0.1059, 0.8517], ["O", "4a", 0.387, 0.2472, 0.1061]], "relaxed_in": "r²SCAN+rVV10", "starting_structure": "a measured one, of the deuterated compound, from the Crystallography Open Database"}, "ground_state": {"method": "r²SCAN+rVV10", "program": "dft", "energy_above_hull_meV_per_atom": 0, "magnetic_order": "none"}, "run_times": {"this_property": ["r²SCAN DFPT Raman tensors and χ⁽²⁾ with their ground state (26 atoms, 3×3×3 k-mesh, 4×4×4 k-mesh for the density and further k-points of its own for the field's response): 68 s on 16 vCPUs (Intel Xeon)."]}}